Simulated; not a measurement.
{"formula": "C11H11N3O2", "space_group": "Cc", "property": "Bader charges", "method": {"name": "r²SCAN+rVV10, with Bader's analysis of the density", "program": "our DFT code", "known_error": "In our tests on over 100 crystals, our DFT code's and VASP's mean charges of an element differed by 0.01 e in the median, and by about 0.3 e at most, in perchlorates, where our DFT code's match a calculation with all the electrons."}, "notes": ["Sites are numbered by element in the order of the structure's list, and are given only where an element's atoms differ by 0.05 e or more.", "A Bader charge is not an oxidation state: in a salt it's usually smaller, and in an alloy it also counts how the atoms share the space.", "Our own script averages the atoms' charges, and gives any maximum of the density on a bond between two like atoms of a non-metal or metalloid to those atoms.", "The remaining notes are on the crystal's structure and ground state.", "In a crystal of molecules, the gap in r²SCAN+rVV10 was typically 35 to 45% narrower than by G₀W₀ in our tests."], "structure": {"cell": {"a": 22.472, "b": 5.511, "c": 8.043, "beta": 90.75}, "sites": [["C", "4a", 0, 0.0341, 0], ["C", "4a", 0.0055, 0.4142, 0.8487], ["C", "4a", 0.0567, 0.0735, 0.0635], ["C", "4a", 0.0613, 0.4534, 0.9158], ["C", "4a", 0.0883, 0.2852, 0.0239], ["C", "4a", 0.1467, 0.3446, 0.097], ["C", "4a", 0.1778, 0.1578, 0.2061], ["C", "4a", 0.236, 0.2519, 0.2791], ["C", "4a", 0.3102, 0.4471, 0.0894], ["C", "4a", 0.3473, 0.1255, 0.993], ["C", "4a", 0.4737, 0.2954, 0.3919], ["H", "4a", 0.0761, 0.062, 0.6458], ["H", "4a", 0.0852, 0.3815, 0.3877], ["H", "4a", 0.1487, 0.1092, 0.309], ["H", "4a", 0.1845, -0.0115, 0.1374], ["H", "4a", 0.2306, 0.4369, 0.3234], ["H", "4a", 0.2506, 0.1392, 0.3831], ["H", "4a", 0.2995, 0.3663, 0.6181], ["H", "4a", 0.3741, 0.0024, 0.9209], ["H", "4a", 0.3958, 0.4567, 0.3844], ["H", "4a", 0.4755, 0.3724, 0.0333], ["H", "4a", 0.4851, 0.0442, 0.764], ["O", "4a", 0.1701, 0.4569, 0.5739], ["O", "4a", 0.4194, 0.3237, 0.3264], ["N", "4a", 0.2837, 0.2563, 0.1588], ["N", "4a", 0.3071, 0.0478, 0.0988], ["N", "4a", 0.3506, 0.3703, 0.9825]], "relaxed_in": "r²SCAN+rVV10", "starting_structure": "a measured one from the Crystallography Open Database"}, "values": {"mean_charges_e": {"C": 0.35, "H": 0.14, "O": -1.22, "N": -0.99}, "charges_of_unlike_sites_e": {"C1": -0.03, "C2": -0.03, "C3": -0.06, "C4": -0.03, "C5": -0.04, "C6": 0.98, "C7": -0.03, "C8": 0.36, "C9": 1.07, "C10": 1.05, "C11": 0.6, "H1": 0.07, "H2": 0.07, "H3": 0.05, "H4": 0.08, "H5": 0.08, "H6": 0.08, "H7": 0.19, "H8": 0.15, "H9": 0.64, "H10": 0.08, "H11": 0.07, "N1": -0.9, "N2": -0.76, "N3": -1.31}, "mean_basin_volumes_Å3": {"C": 9.5, "H": 5.6, "O": 17.2, "N": 13.5}}, "ground_state": {"method": "r²SCAN+rVV10", "program": "our DFT code", "energy_above_hull_meV_per_atom": 219, "magnetic_order": "none"}, "notes_on_the_results": {"notes": ["The basins leave out 3% of the cell, where the density is under 0.001 electrons per bohr³.", "The remaining notes are on the crystal's structure and ground state.", "Its volume ends 6% smaller than in the measured structure from which it began. The calculation leaves out thermal and zero-point expansion."]}, "run_times": {"this_property": ["Our DFT code, r²SCAN+rVV10 single point with Bader charges (54 atoms, 100 k-points): 36 s on 16 vCPUs (AMD EPYC)."]}}